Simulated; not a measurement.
{"formula": "TaFe3B2", "space_group": "P6/mmm", "property": "electric field gradients and quadrupole couplings", "method": {"name": "r²SCAN", "program": "dft", "known_error": "In our tests on 74 crystals, none a known magnet or with a U, 83 quadrupole couplings lay typically 10% from the measured ones, but small ones can be far off, and in four salts with nearly degenerate d orbitals Fe's Mössbauer splittings were mostly 1.6 to 3 times too large."}, "notes": ["The gradients are for atoms at rest. Vzz is the tensor's principal value of largest size. A coupling is the size of eQVzz/h, for the isotope's tabulated quadrupole moment Q (Stone, IAEA, INDC(NDS)-0833, 2021).", "Spin–orbit coupling is left out, which can move the gradients at and beside Ta. In our tests it moved some heavy elements' by next to nothing, and Bi's in Bi₂Se₃ by over half.", "The gradients are those of the magnetic state, whose order, uneven filling of the orbitals or slight distortion can give a site a gradient or an asymmetry that the structure's symmetry forbids. Where it makes a site's atoms differ, the largest is given. An NQR line leaves out the hyperfine field of that order, which would split it.", "The remaining notes are on the crystal's structure and ground state.", "r²SCAN puts the magnetic metals Cr, Fe and Co too low in energy beside many of their compounds, so one that has been made can seem unstable, most of all where that element is among its competing phases.", "r²SCAN can give a metal moments that are too large, or that the real one lacks, and can choose the wrong order."], "caution": "Some of these results are doubtful; see the notes after them.", "values": {"sites": {"Ta": {"Vzz_1e21_V_per_m2": -11.9, "asymmetry": 0.0, "isotope": "181Ta", "quadrupole_coupling_size_MHz": 913, "highest_NQR_line_MHz": 196}, "Fe": {"Vzz_1e21_V_per_m2": -4.47, "asymmetry": 0.11}, "B": {"Vzz_1e21_V_per_m2": -1.16, "asymmetry": 0.0, "Vzz_axis": "along c", "isotope": "11B", "quadrupole_coupling_size_MHz": 1.14, "highest_NQR_line_MHz": 0.571}}}, "structure": {"cell": {"a": 4.696, "c": 3.209}, "sites": [["Ta", "1a", 0, 0, 0], ["Fe", "3g", 0.5, 0, 0.5], ["B", "2c", "1/3", "2/3", 0]], "relaxed_in": "r²SCAN", "starting_structure": "a calculated one from the Alexandria database"}, "ground_state": {"method": "r²SCAN", "program": "dft", "energy_above_hull_meV_per_atom": 248, "magnetic_order": "antiferromagnetic", "kind_of_order_is_decided_in_this_method": false}, "notes_on_the_results": {"notes": ["By Löwdin's projections, B's p orbital along the axis of Vzz holds 1.04 electrons, and the two across it 0.89 each on average. These counts move charge from anions to cations, so they compare only between sites with like neighbours, and to about 0.03 electron. In our tests an imbalance of under 0.2 electron followed the gradient poorly.", "At Ta and Fe, a coarser mesh of k-points may change the gradient by up to a quarter, or by 0.04 × 10²¹ V/m² where it is small.", "The remaining notes are on the crystal's structure and ground state.", "The crystal's relaxation moved far from the starting structure.", "The magnetic order is undecided, since the lowest states are too close to rank with confidence."]}, "run_times": {"this_property": ["r²SCAN single point with electric field gradients, 2 runs (12 atoms, spin-polarised): 8 s (968 k-points) and 13 s (1,960 k-points) on 16 vCPUs (AMD EPYC).", "r²SCAN single point (12 atoms, 900 k-points, spin-polarised): 8 s on 16 vCPUs (AMD EPYC).", "Together these used 7.7 vCPU-minutes."]}}